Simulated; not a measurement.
{"material": "Ru(0001) on MoN(10−11) (δ-MoN structure)", "family": "metal films on conducting carbides and nitrides", "design": {"metal": "Ru(0001)", "substrate": "MoN(10-11)"}, "interface": "Ru(0001) on MoN(10−11) (δ-MoN structure)", "metal_structure": "hcp", "model": "A clean film on a clean face, at 0 K. It is strained to a common cell with at least six of its atoms to a layer, and never to a smaller one or a multiple of that, even where the two lattices match, so it usually meets the face at many different sites. The work of adhesion is the work to part them, or twice the metal's surface energy if that is less. The contact angle follows from it by the Young–Dupré equation.", "method": "r²SCAN+rVV10 with PAW at 450 eV, in the DFT code. The learned potential PET-MAD searched for the face's reconstruction and the film's placing, and DFT relaxed the lowest that it found, with the ceramic's lower half held and the film's outer layers rigid. There is no dipole correction. Each material's crystal and surface energy, and an insulator's band edges, were calculated once beforehand, and aren't among this design's timed runs.", "check_against_measurements": {"summary": "The work of adhesion was compared with published wetting, mostly read at second hand (Samsonov 1980, Xiao 1996, Nicholas 1998, Frage 2002, and others). Nearly all is of liquid drops, whose works were divided by 0.78, the median ratio of the liquids' measured tensions to the calculated surface energies. Only six pairs on these crystals were scored, too few for a verdict. Changes between Ag, Cu, Co and Ni on TiN were 0.89 J/m² off, against 1.68 for predicting none. The one change of substrate was 2.7 J/m² off, against a single doubtful angle for Co on ZrN, so the least change is supported only for a change of metal. On TiN and TiC, Ag, Cu, Co and Sn came out 0.5 to 1.2 J/m² too high. Pairs that reacted in the laboratory or were disputed were left out, though some are allowed here, such as Co on TiC. The angle was not scored, and the height is unchecked. Those six are all on the rock salt structure. Two that were found later, Cu on Mo₂C and Ag on Ti₂SnC, were missed by 0.1 and 0.2 J/m². The second was calculated to wet fully, so its value is just twice silver's surface energy. The other structures are unchecked, as are films of Sb, Bi and compounds.", "properties": {"work of adhesion": {"bar": "missed, with an error in a change of 1.30 J/m² where at most 0.45 was allowed, on 4 independent changes where 8 were needed", "least_change_taken_as_resolved": "1.5 J/m²"}}}, "work_of_adhesion_J_per_m2": 3.98, "work_to_part_J_per_m2": 3.98, "work_to_part_before_sides_relax_J_per_m2": 4.59, "work_to_part_by_PET_MAD_J_per_m2": 3.08, "given_back_as_sides_relax_J_per_m2": {"film": 0.23, "ceramic": 0.39}, "contact_angle_degrees": 77, "metal_surface_energy_J_per_m2": 3.24, "ceramic_surface_energy_mean_of_both_faces_J_per_m2": 2.66, "first_layer_above_highest_ceramic_atom_angstrom": 1.73, "first_layer_to_nearest_ceramic_atom": {"Ru–N": {"least_angstrom": 1.99, "mean_angstrom": 2.55, "film_atoms": 20, "film_atoms_near_the_least": 9, "near_means_within_angstrom": 0.35}, "Ru–Mo": {"least_angstrom": 2.47, "mean_angstrom": 2.67, "film_atoms": 20, "film_atoms_near_the_least": 16, "near_means_within_angstrom": 0.35}}, "in_the_top_angstrom_of_a_cell_of_the_bare_face": "4 N and 4 Mo", "area_angstrom2": 128.8, "film_principal_strains": [0.0575, -0.0324], "angle_as_laid_between_film_shortest_in_plane_bond_and_face_shortest_repeat_degrees": 16.2, "k_mesh": [2, 2, 1], "crystals": ["MoN is indexed in P63mc, with a = 5.723 Å, c = 5.630 Å, as DFT relaxed it. It started from the Crystallography Open Database's entry 1532798, which PET-MAD relaxed first."], "structure_relaxed_by_PET_MAD": {"cell_angstrom": [[-10.068, 5.347, 0.0], [-3.948, -10.695, 0.0], [0.0, 0.0, 29.243]], "elements": ["N", "N", "N", "N", "N", "N", "Mo", "Mo", "Mo", "Mo", "Mo", "Mo", "Mo", "Mo", "Mo", "Mo", "Mo", "Mo", "N", "N", "N", "N", "N", "N", "N", "N", "N", "N", "N", "N", "Mo", "Mo", "Mo", "Mo", "Mo", "Mo", "Mo", "Mo", "Mo", "Mo", "Mo", "Mo", "N", "N", "N", "N", "N", "N", "N", "N", "N", "N", "N", "N", "Mo", "Mo", "Mo", "Mo", "Mo", "Mo", "Mo", "Mo", "Mo", "Mo", "Mo", "Mo", "N", "N", "N", "N", "N", "N", "N", "N", "N", "N", "N", "N", "Mo", "Mo", "Mo", "Mo", "Mo", "Mo", "Mo", "Mo", "Mo", "Mo", "Mo", "Mo", "N", "N", "N", "N", "N", "N", "N", "N", "N", "N", "N", "N", "Mo", "Mo", "Mo", "Mo", "Mo", "Mo", "Mo", "Mo", "Mo", "Mo", "Mo", "Mo", "N", "N", "N", "N", "N", "N", "N", "N", "N", "N", "N", "N", "Mo", "Mo", "Mo", "Mo", "Mo", "Mo", "Mo", "Mo", "Mo", "Mo", "Mo", "Mo", "N", "N", "N", "N", "N", "N", "Ru", "Ru", "Ru", "Ru", "Ru", "Ru", "Ru", "Ru", "Ru", "Ru", "Ru", "Ru", "Ru", "Ru", "Ru", "Ru", "Ru", "Ru", "Ru", "Ru", "Ru", "Ru", "Ru", "Ru", "Ru", "Ru", "Ru", "Ru", "Ru", "Ru", "Ru", "Ru", "Ru", "Ru", "Ru", "Ru", "Ru", "Ru", "Ru", "Ru", "Ru", "Ru", "Ru", "Ru", "Ru", "Ru", "Ru", "Ru", "Ru", "Ru", "Ru", "Ru", "Ru", "Ru", "Ru", "Ru", "Ru", "Ru", "Ru", "Ru", "Ru", "Ru", "Ru", "Ru", "Ru", "Ru", "Ru", "Ru", "Ru", "Ru", "Ru", "Ru", "Ru", "Ru", "Ru", "Ru", "Ru", "Ru", "Ru", "Ru"], "positions_angstrom": [[-11.019, -1.142, 5.5], [-8.979, -6.489, 5.5], [-2.991, -1.142, 5.5], [-10.013, -3.822, 5.52], [-4.025, 1.526, 5.52], [-1.985, -3.822, 5.52], [-7.929, -3.026, 5.948], [-5.889, -8.374, 5.948], [-9.969, 2.321, 5.948], [-2.791, -5.67, 5.96], [-10.819, -5.67, 5.96], [-4.831, -0.323, 5.96], [-11.844, -2.978, 5.959], [-5.856, 2.369, 5.959], [-3.816, -2.978, 5.959], [-8.965, -0.358, 5.964], [-6.925, -5.705, 5.964], [-0.937, -0.358, 5.964], [-12.954, -4.945, 6.04], [-6.966, 0.403, 6.04], [-4.926, -4.945, 6.04], [-3.917, -7.618, 6.036], [-7.997, 3.076, 6.036], [-5.957, -2.271, 6.036], [-7.985, -4.558, 7.403], [-1.997, 0.79, 7.403], [-10.025, 0.79, 7.403], [-8.989, -1.918, 7.4], [-6.948, -7.266, 7.4], [-0.96, -1.918, 7.4], [-11.061, -1.164, 7.582], [-9.021, -6.511, 7.582], [-3.032, -1.164, 7.582], [-4.981, -6.474, 7.509], [-9.062, 4.22, 7.509], [-7.022, -1.127, 7.509], [-3.949, -9.185, 7.502], [-8.029, 1.51, 7.502], [-5.989, -3.837, 7.502], [-10.037, -3.823, 7.6], [-4.049, 1.525, 7.6], [-2.009, -3.823, 7.6], [-11.995, -3.05, 8.037], [-6.006, 2.297, 8.037], [-3.966, -3.05, 8.037], [-2.943, -5.715, 8.037], [-10.971, -5.715, 8.037], [-4.983, -0.368, 8.037], [-4.725, -7.934, 9.15], [-8.805, 2.761, 9.15], [-6.765, -2.587, 9.15], [-13.87, -5.287, 9.165], [-7.881, 0.061, 9.165], [-5.841, -5.287, 9.165], [-11.808, -4.519, 9.644], [-5.819, 0.828, 9.644], [-3.779, -4.519, 9.644], [-8.772, -1.941, 9.602], [-6.732, -7.289, 9.602], [-0.744, -1.941, 9.602], [-7.836, -4.395, 9.602], [-1.848, 0.952, 9.602], [-9.876, 0.952, 9.602], [-2.718, -7.163, 9.653], [-6.798, 3.532, 9.653], [-4.758, -1.815, 9.653], [-10.764, -1.044, 9.768], [-8.724, -6.391, 9.768], [-2.736, -1.044, 9.768], [-9.87, -3.766, 9.885], [-3.882, 1.582, 9.885], [-1.842, -3.766, 9.885], [-3.873, -6.08, 11.145], [-11.901, -6.08, 11.172], [-5.914, -0.727, 11.149], [-12.889, -3.383, 11.16], [-6.898, 1.964, 11.17], [-4.864, -3.382, 11.126], [-4.866, -8.036, 11.317], [-8.938, 2.665, 11.318], [-6.909, -2.681, 11.308], [-10.928, -2.57, 11.304], [-8.881, -7.915, 11.313], [-2.894, -2.557, 11.303], [-11.909, -0.021, 11.297], [-9.868, -5.373, 11.31], [-3.874, -0.012, 11.309], [-13.958, -5.26, 11.302], [-7.966, 0.086, 11.296], [-5.937, -5.275, 11.29], [-7.898, -4.552, 11.784], [-1.911, 0.802, 11.793], [-9.944, 0.811, 11.775], [-8.878, -1.854, 11.738], [-6.833, -7.214, 11.767], [-0.849, -1.843, 11.755], [-10.699, -4.086, 12.876], [-4.683, 1.285, 12.9], [-2.661, -4.069, 12.854], [-11.774, -1.439, 12.942], [-9.702, -6.784, 12.952], [-3.73, -1.417, 12.943], [-9.708, -0.694, 13.386], [-7.664, -6.058, 13.444], [-1.687, -0.706, 13.446], [-12.667, -3.368, 13.385], [-6.681, 1.97, 13.404], [-4.676, -3.37, 13.302], [-3.677, -5.923, 13.329], [-11.688, -5.957, 13.389], [-5.736, -0.568, 13.324], [-8.712, -3.265, 13.416], [-6.658, -8.634, 13.462], [-10.756, 2.088, 13.41], [-4.642, -7.906, 13.554], [-8.708, 2.763, 13.558], [-6.715, -2.52, 13.519], [-13.72, -5.264, 13.578], [-7.755, 0.123, 13.557], [-5.726, -5.239, 13.553], [-9.827, -2.195, 14.842], [-7.701, -7.561, 14.98], [-1.786, -2.21, 14.899], [-8.735, -4.865, 14.764], [-2.726, 0.464, 14.955], [-10.774, 0.501, 14.751], [-10.803, -4.159, 15.057], [-4.752, 1.09, 15.102], [-2.814, -4.134, 15.036], [-6.791, -4.097, 15.065], [-4.694, -9.467, 15.066], [-8.852, 1.234, 15.085], [-7.801, -1.452, 15.068], [-5.721, -6.779, 15.066], [-9.842, 3.864, 15.097], [-11.859, -1.281, 15.098], [-9.796, -6.798, 15.096], [-3.845, -1.462, 15.084], [-3.749, -5.978, 15.425], [-11.769, -6.038, 15.532], [-5.765, -0.703, 15.384], [-12.67, -3.267, 15.512], [-6.747, 2.004, 15.571], [-4.732, -3.336, 15.349], [-14.695, -3.373, 17.454], [-12.372, 0.44, 17.521], [-14.636, -0.797, 17.352], [-17.134, -2.194, 17.285], [-10.459, 4.69, 17.389], [-12.503, 3.117, 17.345], [-14.959, 1.928, 17.328], [-17.274, 0.442, 17.433], [-19.564, -0.741, 17.549], [-12.863, 5.792, 17.21], [-15.354, 4.647, 17.333], [-17.506, 3.098, 17.444], [-19.753, 1.854, 17.449], [-22.013, 0.388, 17.398], [-15.545, 7.338, 17.408], [-17.764, 5.812, 17.441], [-20.015, 4.552, 17.336], [-12.281, -2.338, 17.443], [-17.849, 8.488, 17.074], [-10.173, 1.947, 17.371], [-13.855, -2.041, 19.511], [-11.711, 1.884, 19.511], [-14.086, 0.625, 19.466], [-16.284, -0.834, 19.449], [-13.592, -4.738, 19.481], [-11.984, 4.58, 19.46], [-14.272, 3.286, 19.406], [-16.484, 1.844, 19.48], [-18.86, 0.651, 19.551], [-16.206, -3.457, 19.425], [-14.497, 5.939, 19.417], [-16.754, 4.542, 19.498], [-19.116, 3.311, 19.488], [-21.309, 1.849, 19.484], [-18.629, -2.087, 19.504], [-17.04, 7.259, 19.495], [-19.344, 5.945, 19.444], [-11.465, -0.856, 19.507], [-21.194, -0.806, 19.485], [-9.433, 3.27, 19.428], [-14.536, -3.479, 21.615], [-12.454, 0.532, 21.615], [-14.754, -0.805, 21.615], [-17.053, -2.142, 21.615], [-10.371, 4.543, 21.615], [-12.671, 3.206, 21.615], [-14.971, 1.869, 21.615], [-17.271, 0.532, 21.615], [-19.57, -0.805, 21.615], [-12.888, 5.88, 21.615], [-15.188, 4.543, 21.615], [-17.488, 3.206, 21.615], [-19.788, 1.869, 21.615], [-22.088, 0.532, 21.615], [-15.405, 7.216, 21.615], [-17.705, 5.88, 21.615], [-20.005, 4.543, 21.615], [-12.236, -2.142, 21.615], [-17.922, 8.553, 21.615], [-10.154, 1.869, 21.615], [-13.842, -2.142, 23.743], [-11.76, 1.869, 23.743], [-14.059, 0.532, 23.743], [-16.359, -0.805, 23.743], [-13.625, -4.816, 23.743], [-11.977, 4.543, 23.743], [-14.277, 3.206, 23.743], [-16.576, 1.869, 23.743], [-18.876, 0.532, 23.743], [-16.142, -3.479, 23.743], [-14.494, 5.88, 23.743], [-16.794, 4.543, 23.743], [-19.094, 3.206, 23.743], [-21.393, 1.869, 23.743], [-18.659, -2.142, 23.743], [-17.011, 7.216, 23.743], [-19.311, 5.88, 23.743], [-11.542, -0.805, 23.743], [-21.176, -0.805, 23.743], [-9.46, 3.206, 23.743]]}, "structure_relaxed_by_DFT": {"cell_angstrom": [[-10.068, 5.347, 0.0], [-3.948, -10.695, 0.0], [0.0, 0.0, 29.243]], "elements": ["N", "N", "N", "N", "N", "N", "Mo", "Mo", "Mo", "Mo", "Mo", "Mo", "Mo", "Mo", "Mo", "Mo", "Mo", "Mo", "N", "N", "N", "N", "N", "N", "N", "N", "N", "N", "N", "N", "Mo", "Mo", "Mo", "Mo", "Mo", "Mo", "Mo", "Mo", "Mo", "Mo", "Mo", "Mo", "N", "N", "N", "N", "N", "N", "N", "N", "N", "N", "N", "N", "Mo", "Mo", "Mo", "Mo", "Mo", "Mo", "Mo", "Mo", "Mo", "Mo", "Mo", "Mo", "N", "N", "N", "N", "N", "N", "N", "N", "N", "N", "N", "N", "Mo", "Mo", "Mo", "Mo", "Mo", "Mo", "Mo", "Mo", "Mo", "Mo", "Mo", "Mo", "N", "N", "N", "N", "N", "N", "N", "N", "N", "N", "N", "N", "Mo", "Mo", "Mo", "Mo", "Mo", "Mo", "Mo", "Mo", "Mo", "Mo", "Mo", "Mo", "N", "N", "N", "N", "N", "N", "N", "N", "N", "N", "N", "N", "Mo", "Mo", "Mo", "Mo", "Mo", "Mo", "Mo", "Mo", "Mo", "Mo", "Mo", "Mo", "N", "N", "N", "N", "N", "N", "Ru", "Ru", "Ru", "Ru", "Ru", "Ru", "Ru", "Ru", "Ru", "Ru", "Ru", "Ru", "Ru", "Ru", "Ru", "Ru", "Ru", "Ru", "Ru", "Ru", "Ru", "Ru", "Ru", "Ru", "Ru", "Ru", "Ru", "Ru", "Ru", "Ru", "Ru", "Ru", "Ru", "Ru", "Ru", "Ru", "Ru", "Ru", "Ru", "Ru", "Ru", "Ru", "Ru", "Ru", "Ru", "Ru", "Ru", "Ru", "Ru", "Ru", "Ru", "Ru", "Ru", "Ru", "Ru", "Ru", "Ru", "Ru", "Ru", "Ru", "Ru", "Ru", "Ru", "Ru", "Ru", "Ru", "Ru", "Ru", "Ru", "Ru", "Ru", "Ru", "Ru", "Ru", "Ru", "Ru", "Ru", "Ru", "Ru", "Ru"], "positions_angstrom": [[-11.019, -1.142, 5.5], [-8.979, -6.489, 5.5], [-2.991, -1.142, 5.5], [-10.013, -3.822, 5.52], [-4.025, 1.526, 5.52], [-1.985, -3.822, 5.52], [-7.929, -3.026, 5.948], [-5.889, -8.374, 5.948], [-9.969, 2.321, 5.948], [-2.791, -5.67, 5.96], [-10.819, -5.67, 5.96], [-4.831, -0.323, 5.96], [-11.844, -2.978, 5.959], [-5.856, 2.369, 5.959], [-3.816, -2.978, 5.959], [-8.965, -0.358, 5.964], [-6.925, -5.705, 5.964], [-0.937, -0.358, 5.964], [-12.954, -4.945, 6.04], [-6.966, 0.403, 6.04], [-4.926, -4.945, 6.04], [-3.917, -7.618, 6.036], [-7.997, 3.076, 6.036], [-5.957, -2.271, 6.036], [-7.985, -4.558, 7.403], [-1.997, 0.79, 7.403], [-10.025, 0.79, 7.403], [-8.989, -1.918, 7.4], [-6.948, -7.266, 7.4], [-0.96, -1.918, 7.4], [-11.061, -1.164, 7.582], [-9.021, -6.511, 7.582], [-3.032, -1.164, 7.582], [-4.981, -6.474, 7.509], [-9.062, 4.22, 7.509], [-7.022, -1.127, 7.509], [-3.949, -9.185, 7.502], [-8.029, 1.51, 7.502], [-5.989, -3.837, 7.502], [-10.037, -3.823, 7.6], [-4.049, 1.525, 7.6], [-2.009, -3.823, 7.6], [-11.995, -3.05, 8.037], [-6.006, 2.297, 8.037], [-3.966, -3.05, 8.037], [-2.943, -5.715, 8.037], [-10.971, -5.715, 8.037], [-4.983, -0.368, 8.037], [-4.725, -7.934, 9.15], [-8.805, 2.761, 9.15], [-6.765, -2.587, 9.15], [-13.87, -5.287, 9.165], [-7.881, 0.061, 9.165], [-5.841, -5.287, 9.165], [-11.808, -4.519, 9.644], [-5.819, 0.828, 9.644], [-3.779, -4.519, 9.644], [-8.772, -1.941, 9.602], [-6.732, -7.289, 9.602], [-0.744, -1.941, 9.602], [-7.836, -4.395, 9.602], [-1.848, 0.952, 9.602], [-9.876, 0.952, 9.602], [-2.718, -7.163, 9.653], [-6.798, 3.532, 9.653], [-4.758, -1.815, 9.653], [-10.764, -1.044, 9.768], [-8.724, -6.391, 9.768], [-2.736, -1.044, 9.768], [-9.87, -3.766, 9.885], [-3.882, 1.582, 9.885], [-1.842, -3.766, 9.885], [-3.872, -6.082, 11.12], [-11.901, -6.088, 11.15], [-5.91, -0.742, 11.122], [-12.878, -3.372, 11.155], [-6.884, 1.971, 11.176], [-4.851, -3.37, 11.103], [-4.835, -8.046, 11.32], [-8.91, 2.643, 11.318], [-6.872, -2.708, 11.315], [-10.933, -2.556, 11.325], [-8.888, -7.916, 11.324], [-2.896, -2.554, 11.329], [-11.914, -0.018, 11.311], [-9.874, -5.38, 11.317], [-3.876, -0.019, 11.322], [-13.935, -5.242, 11.309], [-7.93, 0.094, 11.313], [-5.903, -5.248, 11.318], [-7.897, -4.555, 11.769], [-1.902, 0.8, 11.772], [-9.936, 0.81, 11.748], [-8.853, -1.864, 11.718], [-6.812, -7.214, 11.754], [-0.823, -1.846, 11.737], [-10.715, -4.098, 12.856], [-4.7, 1.277, 12.881], [-2.684, -4.075, 12.85], [-11.826, -1.459, 12.943], [-9.742, -6.798, 12.934], [-3.784, -1.435, 12.969], [-9.738, -0.708, 13.302], [-7.67, -6.056, 13.402], [-1.706, -0.696, 13.402], [-12.682, -3.403, 13.359], [-6.711, 1.919, 13.388], [-4.725, -3.426, 13.254], [-3.723, -5.914, 13.295], [-11.71, -5.946, 13.368], [-5.784, -0.551, 13.284], [-8.719, -3.296, 13.382], [-6.639, -8.669, 13.423], [-10.76, 2.071, 13.39], [-4.643, -7.918, 13.541], [-8.702, 2.761, 13.538], [-6.726, -2.529, 13.497], [-13.733, -5.276, 13.543], [-7.792, 0.107, 13.53], [-5.75, -5.255, 13.544], [-9.826, -2.202, 14.804], [-7.695, -7.567, 14.882], [-1.761, -2.209, 14.898], [-8.764, -4.908, 14.718], [-2.738, 0.447, 14.915], [-10.782, 0.487, 14.686], [-10.804, -4.126, 15.032], [-4.746, 1.116, 15.077], [-2.869, -4.107, 15.052], [-6.826, -4.1, 15.023], [-4.721, -9.495, 15.043], [-8.901, 1.23, 15.076], [-7.832, -1.462, 15.022], [-5.73, -6.796, 15.049], [-9.839, 3.84, 15.063], [-11.814, -1.243, 15.088], [-9.748, -6.885, 15.064], [-3.81, -1.505, 15.129], [-3.756, -5.966, 15.381], [-11.745, -6.036, 15.49], [-5.754, -0.717, 15.337], [-12.66, -3.282, 15.486], [-6.799, 1.892, 15.586], [-4.768, -3.35, 15.322], [-14.639, -3.281, 17.346], [-12.238, 0.521, 17.433], [-14.554, -0.72, 17.292], [-17.039, -2.114, 17.282], [-10.37, 4.741, 17.365], [-12.386, 3.161, 17.201], [-14.93, 2.016, 17.307], [-17.182, 0.514, 17.393], [-19.52, -0.626, 17.42], [-12.771, 5.863, 17.164], [-15.269, 4.723, 17.28], [-17.391, 3.195, 17.384], [-19.664, 1.931, 17.349], [-21.945, 0.475, 17.341], [-15.463, 7.425, 17.349], [-17.65, 5.874, 17.297], [-19.957, 4.632, 17.256], [-12.23, -2.264, 17.383], [-17.798, 8.604, 17.075], [-10.081, 1.997, 17.33], [-13.776, -2.0, 19.465], [-11.647, 1.956, 19.446], [-13.976, 0.671, 19.41], [-16.23, -0.742, 19.424], [-13.538, -4.674, 19.444], [-11.91, 4.638, 19.389], [-14.18, 3.34, 19.381], [-16.444, 1.937, 19.446], [-18.774, 0.687, 19.477], [-16.092, -3.396, 19.372], [-14.422, 6.009, 19.386], [-16.695, 4.642, 19.443], [-19.011, 3.351, 19.417], [-21.247, 1.93, 19.421], [-18.593, -2.008, 19.434], [-16.949, 7.316, 19.442], [-19.236, 5.987, 19.384], [-11.408, -0.77, 19.458], [-21.101, -0.732, 19.417], [-9.356, 3.321, 19.406], [-14.456, -3.403, 21.518], [-12.374, 0.607, 21.518], [-14.674, -0.73, 21.518], [-16.974, -2.066, 21.518], [-10.291, 4.618, 21.518], [-12.591, 3.281, 21.518], [-14.891, 1.944, 21.518], [-17.191, 0.607, 21.518], [-19.491, -0.73, 21.518], [-12.808, 5.955, 21.518], [-15.108, 4.618, 21.518], [-17.408, 3.281, 21.518], [-19.708, 1.944, 21.518], [-22.008, 0.607, 21.518], [-15.326, 7.292, 21.518], [-17.625, 5.955, 21.518], [-19.925, 4.618, 21.518], [-12.157, -2.066, 21.518], [-17.843, 8.629, 21.518], [-10.074, 1.944, 21.518], [-13.762, -2.066, 23.646], [-11.68, 1.944, 23.646], [-13.98, 0.607, 23.646], [-16.279, -0.73, 23.646], [-13.545, -4.74, 23.646], [-11.897, 4.618, 23.646], [-14.197, 3.281, 23.646], [-16.497, 1.944, 23.646], [-18.796, 0.607, 23.646], [-16.062, -3.403, 23.646], [-14.414, 5.955, 23.646], [-16.714, 4.618, 23.646], [-19.014, 3.281, 23.646], [-21.314, 1.944, 23.646], [-18.579, -2.066, 23.646], [-16.931, 7.292, 23.646], [-19.231, 5.955, 23.646], [-11.462, -0.73, 23.646], [-21.096, -0.73, 23.646], [-9.38, 3.281, 23.646]]}, "run_times": ["search of a film's placings with PET-MAD (224 atoms): 157 s on 16 vCPUs (AMD EPYC).", "r²SCAN+rVV10 relaxation of a slab, 5 runs (80 to 224 atoms): 37 to 1,003 s each on 16 vCPUs (AMD EPYC, Intel Xeon)."]}